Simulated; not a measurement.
{"formula": "BaTiO3", "space_group": "R3m", "property": "a dopant's or impurity's charge states, levels and formation energy", "of": {"defect": "interstitial Cu"}, "series": ["Guests between the atoms in BaTiO3 (R3m)", "Cu between the atoms in different crystals"], "results": {"r²SCAN": {"method": {"name": "r²SCAN supercell at one k-point, searched from several starting structures in PBEsol, corrected for its size, and set against HSE06's band edges, with the energies of the states that are stable or nearly so from a larger supercell of 130 atoms", "program": "VASP 6.6.1 for the supercells and the alignment of the band edges, and our DFT code for the host's permittivities, gap in HSE06 and competing phases, with our own scripts for the search, the relaxations and the size correction", "known_error": "As it's run here, against 10 measured levels of interstitials (all in Si or Ge), this method was 0.08 eV off on average, or 7% of the gap (18% at worst), where guessing mid-gap is 27% off. Any that it didn't find in the gap (2) count as at its edge. That passed our mark. The tests of the method as it's run here weren't blind: the calculation, and our rules for which values count, were refined after results on those cases had been seen, though nothing was fitted to them. Formation energies were checked only for 8 interstitial 3d metals in Si, and were 0.43 eV (16%) from measured ones on average, and mostly too low.", "formation_energies": "They are VASP's, all lowered by 0.39 eV, which is our DFT code's difference from it on single points at a charge of +2, each with its own elements. That is because VASP's PAW files here are lighter. The codes' difference can change with the guest's valence and bonds, so at another charge most of that shift may not apply."}, "values": {"host_band_gap_in_HSE06_eV": 3.96, "stable_charges": [3, 2, 1, 0], "further_charges_may_be_stable": true, "transition_levels": [{"charges": "+3/+2", "above_valence_band_eV": 1.39, "below_conduction_band_eV": 2.57}, {"charges": "+2/+1", "above_valence_band_eV": 2.59, "below_conduction_band_eV": 1.37}, {"charges": "+1/0", "above_valence_band_eV": null, "below_conduction_band_eV": null}], "formation_energy_with_fermi_level_at_valence_band_top_eV": {"+3": -2.62, "+2": -1.23, "+1": 1.36, "0": null}, "formation_energy_with_fermi_level_in_mid_gap_eV": 2.73, "growth_for_these_energies": {"favours_the_defect": "most", "chemical_potentials_from_elements_at_0_K_eV": {"Cu": 0.0}, "in_equilibrium_with": ["elemental Cu"]}, "unpaired_electrons": {"+3": 0, "+2": 1, "+1": 0}, "capture_of_a_carrier": {"charge_before": 3, "captures": "electron", "zero_phonon_line_eV": 2.56, "relaxation_energy_eV": 0.78, "mean_phonon_energy_meV": 73, "huang_rhys_factor": 10.7, "classical_barrier_to_nonradiative_capture_eV": 1.01, "emission_peak_if_radiative_eV": 1.78, "emission_width_at_300_K_eV": 0.6}}, "bader_charges": {"method": "Bader's partition of r²SCAN's density in our DFT code, on VASP's structures and spins, in units of e. They are usually much smaller than formal charges.", "by_the_cell's_charge": {"+3": {"guest": 1.19, "nearest_neighbours": [{"element": "O", "count": 4, "mean_charge": -1.17, "in_the_perfect_crystal": -1.29}]}, "+2": {"guest": 1.04, "nearest_neighbours": [{"element": "O", "count": 4, "mean_charge": -1.26, "in_the_perfect_crystal": -1.29}]}, "+1": {"guest": 0.69, "nearest_neighbours": [{"element": "O", "count": 3, "mean_charge": -1.28, "in_the_perfect_crystal": -1.29}]}}}, "second_code": {"method": "Our DFT code repeated the stable states in r²SCAN as single points on VASP's structures and spins, with its own PAW files and its own energies of the elements. It then searched each for a lower electronic state, with the spin free and the atoms held. The structures, the band edges, any change in a larger supercell and any hydrogen-like estimate are taken from the first calculation, so those aren't checked.", "levels_above_valence_band": {"(+3/+2)": {"VASP_eV": 1.39, "dft_eV": 1.47, "difference_as_percent_of_the_gap": 2.0}, "(+2/+1)": {"VASP_eV": 2.59, "dft_eV": 2.65, "difference_as_percent_of_the_gap": 1.5}}, "formation_energy_from_the_elements_in_mid_gap": {"dft_eV": 2.73, "difference_as_percent": -12.6}, "search_by_charge": {"+3": "It found no state more than 0.05 eV lower.", "+2": "It found no state more than 0.05 eV lower.", "+1": "It found no state more than 0.05 eV lower."}}, "g0w0": {"method": "Our DFT code ran G₀W₀ from r²SCAN, without spin–orbit coupling, on the host's own cell, with a k-mesh of 4×4×4, and on the defect's closed shells, with the supercell's 60 sites and one k-point. A closed shell's quasiparticle gives the level with the atoms held, and our own code corrects that for the cell's size, taking its charge as a point. VASP's energy of the relaxation that follows is added where an electron leaves, and subtracted where one arrives. A level that takes several electrons at once is the mean of its steps. These levels weren't converged in the cell's size or checked against measurements, and a d or f level can depend strongly on the functional from which G₀W₀ starts.", "host's_gap_eV": 4.08, "levels": {"(+3/+2)": {"r²SCAN's_level_as_percent_of_HSE06's_gap": 35, "G₀W₀'s_level_above_its_valence_band_eV": 1.12, "as_percent_of_its_gap": 27, "steps": [{"from_charge": 3, "to_charge": 2, "G₀W₀'s_level_with_the_atoms_held_eV": 2.03, "r²SCAN's_relaxation_energy_eV": 0.78, "change_in_a_larger_supercell_eV": -0.12}]}, "(+2/+1)": {"r²SCAN's_level_as_percent_of_HSE06's_gap": 65, "G₀W₀'s_level_above_its_valence_band_eV": 2.55, "as_percent_of_its_gap": 63, "steps": [{"from_charge": 1, "to_charge": 2, "G₀W₀'s_level_with_the_atoms_held_eV": 1.05, "r²SCAN's_relaxation_energy_eV": 1.61, "change_in_a_larger_supercell_eV": -0.12}]}}}}, "HSE06": {"method": {"name": "HSE06 supercell at one k-point, with the atoms relaxed from where r²SCAN left them after a search in PBEsol, and corrected for its size, with r²SCAN's changes of energy in a larger supercell of 130 atoms", "program": "Our DFT code, after the semilocal runs in VASP 6.6.1, with our own scripts for the search, the relaxations and the size correction", "known_error": "As it's run here, against 9 measured levels of interstitials (all in Si or Ge), this method was 0.13 eV off on average, or 12% of the gap (28% at worst), where guessing mid-gap is 26% off. Any that it didn't find in the gap (2) count as at its edge. That missed our pass mark, since it lacked over a fifth of the levels. It gave no value for 1 more. The tests of the method as it's run here weren't blind: the calculation, and our rules for which values count, were refined after results on those cases had been seen, though nothing was fitted to them."}, "values": {"host_band_gap_eV": 4.16, "stable_charges": [3, 2, 1, 0], "further_charges_may_be_stable": true, "transition_levels": [{"charges": "+3/+2", "above_valence_band_eV": 1.21, "below_conduction_band_eV": 2.95}, {"charges": "+2/+1", "above_valence_band_eV": 2.64, "below_conduction_band_eV": 1.51}, {"charges": "+1/0", "above_valence_band_eV": null, "below_conduction_band_eV": null}], "capture_of_a_carrier": {"charge_before": 1, "captures": "hole", "zero_phonon_line_eV": 2.64, "relaxation_energy_eV": 1.43, "mean_phonon_energy_meV": 59, "huang_rhys_factor": 24.0, "classical_barrier_to_nonradiative_capture_eV": 0.26, "emission_peak_if_radiative_eV": 1.22, "emission_width_at_300_K_eV": 0.76}}}, "DD-RSH-CAM": {"method": {"name": "DD-RSH-CAM supercell at one k-point, with the atoms relaxed from where r²SCAN left them after a search in PBEsol, and corrected for its size, with r²SCAN's changes of energy in a larger supercell of 130 atoms", "program": "Our DFT code, after the semilocal runs in VASP 6.6.1, with our own scripts for the search, the relaxations and the size correction", "known_error": "As it's run here, against 9 measured levels of interstitials (all in Si or Ge), this method was 0.23 eV off on average, or 20% of the gap (54% at worst), and mostly too high, where guessing mid-gap is 26% off. Any that it didn't find in the gap (2) count as at its edge. That missed our pass mark, since it lacked over a fifth of the levels. It gave no value for 1 more. The tests of the method as it's run here weren't blind: the calculation, and our rules for which values count, were refined after results on those cases had been seen, though nothing was fitted to them."}, "values": {"host_band_gap_eV": 5.19, "stable_charges": [3, 2, 1, 0], "further_charges_may_be_stable": true, "transition_levels": [{"charges": "+3/+2", "above_valence_band_eV": 0.98, "below_conduction_band_eV": 4.21}, {"charges": "+2/+1", "above_valence_band_eV": 3.8, "below_conduction_band_eV": 1.39}, {"charges": "+1/0", "above_valence_band_eV": null, "below_conduction_band_eV": null}], "capture_of_a_carrier": {"charge_before": 1, "captures": "hole", "zero_phonon_line_eV": 3.8, "relaxation_energy_eV": 1.54, "mean_phonon_energy_meV": 62, "huang_rhys_factor": 24.7, "classical_barrier_to_nonradiative_capture_eV": 0.83, "emission_peak_if_radiative_eV": 2.26, "emission_width_at_300_K_eV": 0.8}}}}, "formation_energy_from_the_elements_in_mid_gap": {"about": "The guest comes from its element at 0 K, and any atom that it replaces returns to its own, so no compound limits their chemical potentials. The Fermi level is in the middle of HSE06's gap, and each method has its own lowest charge there. The elements have r²SCAN's structures and magnetic orders in each method, but for weak moments and moves worth under 0.05 eV, and any change that r²SCAN found in a larger supercell is added in each. Unless it's noted otherwise, the r²SCAN and rev-vdW-DF2 values are VASP's, shifted by our DFT code's difference from it on single points in r²SCAN. The HSE06 value comes from the same code and supercells as its levels, with no dispersion forces. The rev-vdW-DF2 value comes from single points in VASP on r²SCAN's structures and spins, at each charge within 0.5 eV of the lowest in r²SCAN. HSE06's and rev-vdW-DF2's formation energies haven't been checked against measurements. The shift of VASP's values is 0.39 eV downwards.", "r²SCAN": {"program": "VASP, shifted towards our DFT code", "charge": 2, "energy_eV": 2.73}, "HSE06": {"program": "our DFT code", "charge": 2, "energy_eV": 2.69, "by_charge_with_fermi_level_at_valence_band_top_eV": {"+3": -2.68, "+2": -1.47, "+1": 1.18}}, "rev-vdW-DF2": {"program": "VASP, shifted towards our DFT code", "charge": 2, "energy_eV": 3.08}, "agreement": {"on_the_sign": "they agree", "spread_eV": 0.39, "spread_as_percent_of_the_mean_size": 14}}, "explaining_quantities": {"about": "These are for the first supercell, and the charges that came out stable, except those whose energy is only an estimate. Each functional relaxes from the last one's structure, and stops once it's predicted to gain under 8 meV more (16 in r²SCAN, after its first step), so distances may be a few hundredths of an Å off its own minimum, or still the last one's. One k-point can split bonds that should be equal, by as much as 6% for a soft centre in a narrow gap, and so a splitting of that size doesn't show a real distortion. A guest's move off its site may be false too. Orbitals are Kohn–Sham ones at the supercell's one k-point, which misses the band edges, and count from that functional's own valence-band top with no correction for the cell's charge, so they aren't transition levels. The nearest atoms needn't all be bonded.", "host_band_edges_on_r²SCAN's_structure_with_the_mean_potentials_aligned": {"r²SCAN": {"valence_band_top_eV": 0.0, "conduction_band_bottom_eV": 2.83}, "HSE06": {"valence_band_top_eV": -0.73, "conduction_band_bottom_eV": 3.23}}, "host_static_permittivity_in_r²SCAN_principal_values": [23.8, 46.5, 46.5], "r²SCAN": {"moments_and_shares": "within VASP's atomic spheres", "by_charge": {"+3": {"nearest_atoms_Å": {"O": [1.84, 1.84, 1.84, 1.84]}, "largest_move_of_a_host_atom_Å": 0.52, "the_cell's_moment_μB": 0, "highest_filled_orbital": {"eV": -0.1, "percent_on_the_guest": 1}, "lowest_empty_orbital": {"eV": 1.13, "percent_on_the_guest": 44}}, "+2": {"nearest_atoms_Å": {"O": [1.92, 1.93, 1.93, 1.94]}, "largest_move_of_a_host_atom_Å": 0.5, "the_cell's_moment_μB": 1, "moment_on_the_guest_μB": 0.53, "highest_filled_orbital": {"eV": 0.64, "percent_on_the_guest": 40}, "lowest_empty_orbital": {"eV": 2.21, "percent_on_the_guest": 60}}, "+1": {"nearest_atoms_Å": {"O": [1.86, 1.97, 1.98], "Ba": [2.48]}, "largest_move_of_a_host_atom_Å": 0.43, "the_cell's_moment_μB": 0, "highest_filled_orbital": {"eV": 1.26, "percent_on_the_guest": 62}, "lowest_empty_orbital": {"eV": 2.8, "percent_on_the_guest": 1}}}}, "HSE06": {"moments_and_shares": "Hirshfeld's and Voronoi's, in our DFT code", "by_charge": {"+3": {"nearest_atoms_Å": {"O": [1.82, 1.82, 1.83, 1.83]}, "largest_move_of_a_host_atom_Å": 0.59, "the_cell's_moment_μB": 0, "highest_filled_orbital": {"eV": -0.07, "percent_on_the_guest": 0}, "lowest_empty_orbital": {"eV": 2.67, "percent_on_the_guest": 41}}, "+2": {"nearest_atoms_Å": {"O": [1.92, 1.92, 1.93, 1.93]}, "largest_move_of_a_host_atom_Å": 0.55, "the_cell's_moment_μB": 1, "moment_on_the_guest_μB": 0.61, "highest_filled_orbital": {"eV": 0.39, "percent_on_the_guest": 23}, "lowest_empty_orbital": {"eV": 4.09, "percent_on_the_guest": 56}}, "+1": {"nearest_atoms_Å": {"O": [2.01, 2.03, 2.09, 2.1], "Ba": [2.48, 2.48]}, "largest_move_of_a_host_atom_Å": 0.47, "the_cell's_moment_μB": 0, "highest_filled_orbital": {"eV": 1.51, "percent_on_the_guest": 52}, "lowest_empty_orbital": {"eV": 4.26, "percent_on_the_guest": 1}}}}, "DD-RSH-CAM": {"moments_and_shares": "Hirshfeld's and Voronoi's, in our DFT code", "by_charge": {"+3": {"nearest_atoms_Å": {"O": [1.8, 1.8, 1.81, 1.81]}, "largest_move_of_a_host_atom_Å": 0.6, "the_cell's_moment_μB": 0, "highest_filled_orbital": {"eV": -0.08, "percent_on_the_guest": 0}, "lowest_empty_orbital": {"eV": 4.04, "percent_on_the_guest": 46}}, "+2": {"nearest_atoms_Å": {"O": [1.91, 1.91, 1.92, 1.92]}, "largest_move_of_a_host_atom_Å": 0.56, "the_cell's_moment_μB": 1, "moment_on_the_guest_μB": 0.77, "highest_filled_orbital": {"eV": -0.01, "percent_on_the_guest": 8}, "lowest_empty_orbital": {"eV": 5.22, "percent_on_the_guest": 0}}, "+1": {"nearest_atoms_Å": {"O": [2.03, 2.04, 2.07, 2.09], "Ba": [2.48, 2.48]}, "largest_move_of_a_host_atom_Å": 0.47, "the_cell's_moment_μB": 0, "highest_filled_orbital": {"eV": 1.12, "percent_on_the_guest": 40}, "lowest_empty_orbital": {"eV": 5.29, "percent_on_the_guest": 0}}}}}, "structure": {"host": {"relaxed_in": "r²SCAN", "relaxed_by": "our DFT code", "cell": {"a": 5.68, "c": 6.994}, "sites": [["Ba", "3a", 0, 0, 0], ["Ti", "3a", 0, 0, 0.4865], ["O", "9b", 0.1634, 0.8366, 0.3496]], "starting_structure": "a measured one from the Crystallography Open Database"}, "defect_in_r²SCAN": {"supercell_vectors_Å": [[-5.68, 6.558, -4.663], [2.84, 8.198, 4.663], [5.68, 6.558, -4.663]], "the_16_nearest_atoms_from_the_guest_by_charge_Å": {"+3": [["O", -0.01, -1.5, 1.06], ["O", 1.29, 0.76, 1.08], ["O", -1.32, -0.74, -1.05], ["O", -0.02, 1.51, -1.05], ["Ba", -1.78, 1.04, 1.4], ["Ba", 1.79, -1.02, -1.46], ["Ti", 1.57, 2.5, -0.08], ["Ti", -1.37, -2.62, -0.09], ["Ti", 1.56, -0.9, 2.35], ["Ti", -1.37, 0.81, -2.49], ["O", 0.0, 0.0, -3.43], ["O", 2.82, -1.63, 1.17], ["O", 2.81, 1.66, -1.15], ["O", -0.01, -3.28, -1.16], ["O", -0.05, 0.03, 3.51], ["O", -2.91, 1.69, -1.1]], "+2": [["O", -1.34, 0.79, 1.12], ["O", 0.03, -1.56, 1.14], ["O", 0.02, 1.57, -1.13], ["O", 1.39, -0.78, -1.1], ["Ba", 1.82, 0.99, 1.36], ["Ba", -1.74, -0.98, -1.52], ["Ti", -1.49, -0.89, 2.26], ["Ti", -1.48, 2.48, -0.13], ["Ti", 1.42, -2.53, -0.14], ["Ti", 1.4, 0.8, -2.53], ["O", 0.03, -3.22, -1.16], ["O", -2.78, -1.63, 1.17], ["O", -2.79, 1.65, -1.19], ["O", 0.09, 3.27, 1.17], ["O", 0.03, -0.01, -3.51], ["O", 0.09, 0.04, 3.53]], "+1": [["O", -1.31, 0.75, 1.09], ["O", 0.35, 1.38, -1.36], ["O", 0.35, -1.74, 0.88], ["Ba", 2.13, 0.73, 1.02], ["Ba", -1.32, -1.18, -1.76], ["O", 1.82, -1.03, -1.43], ["Ti", -1.18, -1.03, 2.01], ["Ti", -1.17, 2.3, -0.35], ["Ti", 1.73, -2.62, -0.43], ["O", -2.46, -1.8, 0.93], ["O", -2.46, 1.47, -1.41], ["O", 0.38, 3.05, 0.93], ["Ti", 1.73, 0.61, -2.73], ["O", 0.38, -0.14, 3.26], ["O", 0.36, -3.42, -1.42], ["O", 0.35, -0.19, -3.75]]}}}, "notes": {"on all the methods": ["Charges from +3 to −1 were calculated, in a supercell of 60 atoms whose images lie 9.8 Å apart. There, at one mean-value k-point, away from Γ, VASP relaxed 64 defect structures with PBEsol, and then, with r²SCAN, the best at each charge that the defect held. A relaxation stops, often at its first step in the second functional, once it is predicted to gain under 4 meV more in the first or 8 meV in the second (16 after its first step), and that gain is counted. One that runs out of steps may have up to 50 meV left. The size correction (after Kumagai and Oba) uses a static permittivity of 24 to 47 by axis. Of the structures in PBEsol, 36 began from random places, at charges of +3, +2 and +1. Where PBEsol left other forms near the best there, the lowest few were relaxed in r²SCAN too. Last, two in PBEsol began from the best structure of a nearby charge. That stage, with its finds carried to nearby charges, lowered the first supercell's own state by 0.12 eV at +3. Since the first supercell's size can decide between close structures, one more of them, at a charge of +1, was relaxed in r²SCAN in a larger one too. No clearly lower state came of that.", "No charge more positive than +3 was calculated, though it may reach one, so a level may be missing, and the formation energy too high.", "Only its likeliest places and some random ones were calculated, so a lower one may have been missed.", "A guest that takes a host atom's site, and leaves that atom between the others, can count as this defect too, but the search often misses such forms. The values aren't compared with those of the two as separate defects, which may cost less.", "Only the nearest neighbours are listed, so longer bonds may be left out.", "Every value leaves out spin–orbit coupling, which in r²SCAN hardly changes the host's gap.", "The host was relaxed with its symmetry kept. On a coarser k-mesh that both codes took, VASP's gap with the supercell's PAW files differs from our DFT code's in HSE06 by −0.079 eV (−2.0%), and in DD-RSH-CAM by −0.089 eV (−1.8%). The conduction-band bottom is set by our DFT code's gap, so depths below it from VASP's cells would change by as much against VASP's own.", "DD-RSH-CAM's share of exact exchange comes from the electronic permittivity in r²SCAN, and wasn't made self-consistent. Fitted to the screening in the random-phase approximation on r²SCAN's bands, its inverse range is 1.46 Å⁻¹.", "The search can still miss a lower structure. In 91 settled defects of a random sample, twelve further random starting structures at each charge that they held lowered the least energy at some Fermi level by over 0.1 eV in 11, in r²SCAN's first supercell. The median of those falls was 0.4 eV (17% of the gap), and the largest 1.9 eV. Counting unstable charges too, 27 of 424 states fell by over 0.1 eV. This record's values include no such further random structures.", "At a charge of +3, the stage with random starts replaced the search's earlier state, for a gain of under 0.5 eV. That earlier state didn't go on to any larger supercell or hybrid, where it could be the lower. ", "To scale any error here, 0.1 eV is 2.5% of this crystal's gap in HSE06. The tests and other runs of ours that the methods' notes cite mostly used earlier builds of the programs."], "on r²SCAN": ["Aligned by the mean electrostatic potential, HSE06's valence-band top lies 0.73 eV below r²SCAN's, and its conduction-band bottom 0.41 eV above r²SCAN's, whose gap is 2.83 eV with the supercell's settings. Unless it is said below, a deep level stays put while those edges move, so its depth changes by that edge's shift.", "With r²SCAN, VASP also relaxed the states that are stable or nearly so in a larger supercell, of 130 atoms whose images lie 12.7 Å apart, and corrected them likewise. That changed their energies by +0.23 eV at +3, +0.11 eV at +2 and −0.01 eV at +1. The results include those changes, while the structures and the relaxation that follows a capture are the first cell's. Any other charge takes the change of the nearest one that was repeated. Counting from the valence-band top, the first cell alone gave (+3/+2) at 1.52 eV; (+2/+1) at 2.70 eV; (+1/0) not settled. A still larger cell might move (+3/+2), (+2/+1) and the formation energy by up to as much again, either way.", "The level (+1/0) isn't settled: at a charge of 0, its electron might trap itself in so polar a crystal, and no distortion that would trap it was calculated. It isn't known whether the defect can turn negative.", "At a charge of +1, it has 3 O at 1.86 to 1.98 Å. At a charge of +2, with one unpaired electron and 50% of the atoms' spin on one Cu, it has 4 O at 1.93 Å. At a charge of +3, it has 4 O at 1.84 Å.", "At a charge of +3 the defect can capture an electron from the conduction-band bottom, which frees 2.56 eV. The atoms then move, by 1.7 amu^½ Å in mass-weighted distance, and give 0.78 eV to phonons, so the emission peaks at 1.78 eV. Of that relaxation, 0.24 eV is the correction for the cell's size, mostly for the ions' polarisation beyond it. The motion and its forces are only those within the cell. By the forces that set off that motion, the phonons' mean energy is 73 meV, and so the Huang–Rhys factor is 11. That makes the band 0.56 eV wide at half its height in the cold, and 0.60 eV at 300 K. The two states' parabolas cross 1.0 eV up, which is the classical barrier to capture without light. Any error in HSE06's gap passes into these energies. Stiff modes rule the phonons' mean energy, so the Huang–Rhys factor is a lower bound. This isn't the light of a transition within Cu's own d or f shells, which wasn't calculated. The electron is taken from its band's edge, though by this method it first traps itself in this crystal, by 0.26 eV, which would lower the zero-phonon line by as much. In our tests of an earlier version of this method in GaN, emission peaks were 0.15 to 0.9 eV too low, or 4 to 26% of its gap.", "Where Cu has a partly filled d or f shell, its levels are less sure, since r²SCAN misplaces such a shell.", "These further numbers aren't settled. With a calculated band mass of 1.6 free-electron masses, a hydrogen-like model would bind the electron at a charge of 0 by roughly 0.016 eV.", "These numbers aren't settled, and are only for information. With the Fermi level at the valence-band top, the formation energy came out at 5.30 eV or less at a charge of 0. A bound isn't a run's energy, but that of the next charge with a weakly bound carrier added.", "With the Fermi level less than 0.87 eV above the valence-band top its energy is below zero, so it would form until it had pushed the Fermi level back.", "In such a compound of Ti, HSE06's gap may be too wide as well as too narrow, and the levels' depths err with it. The edges' error also passes into the formation energies of charged states, and of those with a shallow or localised carrier.", "The chemical potentials rest on energies at 0 K in r²SCAN, by our DFT code, of the elements, the host and any competing phases, each relaxed within its symmetry and searched for lower magnetic states in small cells. Those phases were picked from lists of known and predicted crystals by earlier calculations and learned potentials' estimates, so one may have been missed. Unmeasured cells that seem to be only the host with a little of the guest weren't counted."], "on HSE06": ["Our DFT code then relaxed the perfect cell and three of the defect's structures in HSE06, on the same lattice. The perfect cell's atoms moved by up to 0.04 Å, which gained 0.23 eV, and the defect's structures were given the same moves beforehand. The valence-band top and the gap of 4.16 eV are HSE06's by our DFT code for the crystal's own cell, whose atoms were relaxed likewise, but on a k-mesh and with its symmetry kept. That widened the gap by 0.20 eV.", "At each structure's end our DFT code searched for a lower electronic state, with the net spin free. The atoms were held in that search, so it can miss a state that is lower only once they have moved. For the states that count it found none more than 0.03 eV lower.", "With r²SCAN, VASP also relaxed the states that are stable or nearly so in a larger supercell, of 130 atoms whose images lie 12.7 Å apart, and corrected them likewise. That changed their energies by +0.23 eV at +3, +0.11 eV at +2 and −0.01 eV at +1. HSE06 wasn't run in that cell, and its energies at those charges are given the same changes. A still larger cell might move a level by up to as much again, either way. Any other charge takes the change of the nearest one that was repeated.", "As the Fermi level rises through the gap, the defect's charge goes from +3 to +2, then +1, then 0. (+3/+2) lies 1.21 eV above the valence-band top and 2.95 eV below the conduction-band bottom. (+2/+1) lies 2.64 eV above the valence-band top and 1.51 eV below the conduction-band bottom. (+1/0) isn't settled: at a charge of 0, its electron might trap itself in so polar a crystal, and no distortion that would trap it was calculated. It isn't known whether the defect can turn negative.", "Counting from the valence-band top, the study from r²SCAN's energies, in HSE06's gap of 3.96 eV on r²SCAN's structure, has (+3/+2) at 1.39 eV; (+2/+1) at 2.59 eV; (+1/0) not settled.", "At a charge of +1, it has 4 O at 2.01 to 2.10 Å. At a charge of +2, with one unpaired electron and 58% of the atoms' spin on one Cu, it has 4 O at 1.92 Å. At a charge of +3, it has 4 O at 1.82 Å.", "The defect's own relaxation in HSE06 gained 0.12 eV at +3, 0.07 eV at +2 and 0.12 eV at +1.", "At a charge of +1 the defect can capture a hole from the valence-band top, which frees 2.64 eV. The atoms then move, by 2.3 amu^½ Å in mass-weighted distance, and give 1.43 eV to phonons, so the emission peaks at 1.22 eV. Of that relaxation, 0.47 eV is the correction for the cell's size, mostly for the ions' polarisation beyond it. The motion and its forces are only those within the cell. By the forces that set off that motion, the phonons' mean energy is 59 meV, and so the Huang–Rhys factor is 24. That makes the band 0.69 eV wide at half its height in the cold, and 0.76 eV at 300 K. The two states' parabolas cross 0.26 eV up, which is the classical barrier to capture without light. Any error in HSE06's gap passes into these energies. Stiff modes rule the phonons' mean energy, so the Huang–Rhys factor is a lower bound. This isn't the light of a transition within Cu's own d or f shells, which wasn't calculated. This hybrid's light, as it's calculated here, wasn't checked against measurement.", "Where Cu has a partly filled d or f shell, its levels are less sure, since its starting structures and spins come from semilocal functionals, and a hybrid too can misplace such a shell.", "In such a compound of Ti, HSE06's gap may be too wide as well as too narrow, and the levels' depths err with it."], "on DD-RSH-CAM": ["Our DFT code then relaxed the perfect cell and three of the defect's structures in DD-RSH-CAM, on the same lattice. The perfect cell's atoms moved by up to 0.04 Å, which gained 0.33 eV, and the defect's structures were given the same moves beforehand. The valence-band top and the gap of 5.19 eV are DD-RSH-CAM's by our DFT code for the crystal's own cell, whose atoms were relaxed likewise, but on a k-mesh and with its symmetry kept. That widened the gap by 0.26 eV. DD-RSH-CAM's share of exact exchange falls from 100% at short range to 19% at long range, which is the inverse of the crystal's electronic permittivity, and is half way between at 0.3 Å. Where a band edge is made of d levels whose shell isn't full, DD-RSH-CAM's gap can be far too wide: by 1 to 3 eV in the monoxides from MnO to NiO (Liu et al., 2020, J. Phys.: Condens. Matter 32, 015502). In our tests it is 0.7 eV too wide in TiO₂, whose shell is empty, and in LiCoO₂, whose cobalt has no moment, it is 6.5 eV where HSE06 gives 4.2.", "At each structure's end our DFT code searched for a lower electronic state, with the net spin free. The atoms were held in that search, so it can miss a state that is lower only once they have moved. For the states that count it found none more than 0.03 eV lower.", "With r²SCAN, VASP also relaxed the states that are stable or nearly so in a larger supercell, of 130 atoms whose images lie 12.7 Å apart, and corrected them likewise. That changed their energies by +0.23 eV at +3, +0.11 eV at +2 and −0.01 eV at +1. DD-RSH-CAM wasn't run in that cell, and its energies at those charges are given the same changes. A still larger cell might move a level by up to as much again, either way. Any other charge takes the change of the nearest one that was repeated.", "As the Fermi level rises through the gap, the defect's charge goes from +3 to +2, then +1, then 0. (+3/+2) lies 0.98 eV above the valence-band top and 4.21 eV below the conduction-band bottom. (+2/+1) lies 3.80 eV above the valence-band top and 1.39 eV below the conduction-band bottom. (+1/0) isn't settled: at a charge of 0, its electron might trap itself in so polar a crystal, and no distortion that would trap it was calculated. It isn't known whether the defect can turn negative.", "Counting from the valence-band top, the study from r²SCAN's energies, in HSE06's gap of 4.0 eV, has (+3/+2) at 1.39 eV; (+2/+1) at 2.59 eV; (+1/0) not settled. That puts (+3/+2) 2.56 eV and (+2/+1) 1.37 eV below HSE06's conduction-band bottom.", "At a charge of +1, it has 4 O at 2.03 to 2.09 Å. At a charge of +2, with one unpaired electron and 72% of the atoms' spin on one Cu, it has 4 O at 1.92 Å. At a charge of +3, it has 4 O at 1.80 Å.", "The defect's own relaxation in DD-RSH-CAM gained 0.22 eV at +3, 0.12 eV at +2 and 0.27 eV at +1.", "At a charge of +1 the defect can capture a hole from the valence-band top, which frees 3.80 eV. The atoms then move, by 2.3 amu^½ Å in mass-weighted distance, and give 1.54 eV to phonons, so the emission peaks at 2.26 eV. Of that relaxation, 0.46 eV is the correction for the cell's size, mostly for the ions' polarisation beyond it. The motion and its forces are only those within the cell. By the forces that set off that motion, the phonons' mean energy is 62 meV, and so the Huang–Rhys factor is 25. That makes the band 0.73 eV wide at half its height in the cold, and 0.80 eV at 300 K. The two states' parabolas cross 0.83 eV up, which is the classical barrier to capture without light. Any error in DD-RSH-CAM's gap passes into these energies. Stiff modes rule the phonons' mean energy, so the Huang–Rhys factor is a lower bound. This isn't the light of a transition within Cu's own d or f shells, which wasn't calculated. This hybrid's light, as it's calculated here, wasn't checked against measurement.", "Where Cu has a partly filled d or f shell, its levels are less sure, since its starting structures and spins come from semilocal functionals, and a hybrid too can misplace such a shell."]}, "run_times": ["HSE06 single point, with a search for lower states, in our DFT code, 2 runs (60 to 61 atoms): 247 to 522 s each on 8 vCPUs (AMD EPYC, Intel Xeon).", "HSE06 relaxation, with a search for lower states, in our DFT code, 4 runs (60 to 61 atoms): 240 to 1,012 s each on 8 vCPUs (AMD EPYC, Intel Xeon).", "HSE06 band edges of the host in our DFT code (5 atoms): 7 s on 16 vCPUs (AMD EPYC).", "HSE06 relaxation of the host's own cell in our DFT code (5 atoms): 13 s on 8 vCPUs (AMD EPYC).", "HSE06 band edges of the host in our DFT code (5 atoms): 16 s on 8 vCPUs (Intel Xeon).", "DD-RSH-CAM single point, with a search for lower states, in our DFT code, 2 runs (60 to 61 atoms): 341 to 1,378 s each on 8 vCPUs (AMD EPYC, Intel Xeon).", "DD-RSH-CAM relaxation, with a search for lower states, in our DFT code, 4 runs (60 to 61 atoms): 403 to 2,897 s each on 8 vCPUs (AMD EPYC, Intel Xeon).", "DD-RSH-CAM band edges of the host in our DFT code (5 atoms): 13 s on 16 vCPUs (AMD EPYC).", "DD-RSH-CAM relaxation of the host's own cell in our DFT code (5 atoms): 23 s on 8 vCPUs (AMD EPYC).", "DD-RSH-CAM band edges of the host in our DFT code (5 atoms): 83 s on 8 vCPUs (Intel Xeon).", "HSE06 single point of a reference in our DFT code (1 atoms): 38 s on 8 vCPUs (AMD EPYC).", "r²SCAN single point, with a search for lower states, in our DFT code, 4 runs (60 to 61 atoms): 25 to 100 s each on 8 vCPUs (AMD EPYC, Intel Xeon).", "r²SCAN single point of a reference in our DFT code (1 atoms): 4 s on 8 vCPUs (AMD EPYC).", "G₀W₀ of the host in our DFT code (5 atoms): 6 s on 16 vCPUs (AMD EPYC).", "G₀W₀ of a doped supercell in our DFT code, 2 runs (61 atoms): 50 to 52 s each on 16 vCPUs (AMD EPYC)."]}